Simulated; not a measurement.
{"formula": "Ti3MoGa", "space_group": "Cmcm", "property": "electric field gradients and quadrupole couplings", "method": {"name": "r²SCAN", "program": "dft", "known_error": "In our tests on 74 crystals, 83 quadrupole couplings of various elements lay typically 10% from the measured ones, and within 25% four times in five, though small ones can be far off."}, "notes": ["The gradients are for atoms at rest. Vzz is the tensor's principal value of largest size. A coupling is the size of eQVzz/h, for the isotope's tabulated quadrupole moment Q (Stone, IAEA, INDC(NDS)-0833, 2021). A site's number counts its element's sites in the structure's order."], "caution": "Some of these results are doubtful; see the notes after them.", "values": {"sites": {"Ti1": {"Vzz_1e21_V_per_m2": 2.13, "asymmetry": 0.46, "isotope": "49Ti", "quadrupole_coupling_size_MHz": 12.7, "highest_NQR_line_MHz": 2.67}, "Ti2": {"Vzz_1e21_V_per_m2": 0.78, "asymmetry": 0.23, "isotope": "49Ti", "quadrupole_coupling_size_MHz": 4.65, "highest_NQR_line_MHz": 0.991}, "Ti3": {"Vzz_1e21_V_per_m2": -1.03, "asymmetry": 0.81, "isotope": "49Ti", "quadrupole_coupling_size_MHz": 6.12, "highest_NQR_line_MHz": 1.22}, "Mo": {"Vzz_1e21_V_per_m2": -3.28, "asymmetry": 0.55, "isotope": "95Mo", "quadrupole_coupling_size_MHz": 1.74, "highest_NQR_line_MHz": 0.497}, "Ga": {"Vzz_1e21_V_per_m2": 0.57, "asymmetry": 0.82, "Vzz_axis": "along b", "isotope": "69Ga", "quadrupole_coupling_size_MHz": 2.35, "highest_NQR_line_MHz": 1.3}}}, "structure": {"cell": {"a": 4.345, "b": 16.706, "c": 4.384}, "sites": [["Ti", "4c", 0, 0.054, 0.25], ["Ti", "4c", 0, 0.2506, 0.25], ["Ti", "4c", 0, 0.4446, 0.25], ["Mo", "4c", 0, 0.8459, 0.25], ["Ga", "4c", 0, 0.6543, 0.25]], "relaxed_in": "r²SCAN", "starting_structure": "a calculated one from the Alexandria database"}, "ground_state": {"method": "r²SCAN", "program": "dft", "energy_above_hull_meV_per_atom": 41, "magnetic_order": "none"}, "notes_on_the_results": {"notes": ["By Löwdin's projections, Ga's p orbital along the axis of Vzz holds 0.97 electrons, and the two across it 0.94 each on average. These counts move charge from anions to cations, so they compare only between sites with like neighbours, and to about 0.03 electron. In our tests an imbalance of under 0.2 electron followed the gradient poorly.", "At Ti1, Ti2, Ti3 and Mo, a coarser mesh of k-points may change the gradient by up to a quarter, or by 0.04 × 10²¹ V/m² where it is small.", "Where the asymmetry is near 1, Vzz's sign and axis say little."]}, "run_times": {"this_property": ["r²SCAN single point with electric field gradients, 2 runs (10 atoms): 12 s (1,188 k-points) and 23 s (2,688 k-points) on 16 vCPUs (AMD EPYC).", "r²SCAN single point (10 atoms, 540 k-points): 35 s on 4 vCPUs (AMD EPYC).", "Together these used 12 vCPU-minutes."]}}